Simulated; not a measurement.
{"formula": "ScZrN", "space_group": "P-6m2", "property": "band gap", "method": {"name": "HSE06, without phonons or spin–orbit coupling", "program": "dft", "known_error": "In our tests HSE06 closed several narrow gaps, of up to 0.3 eV, and an optical one of 0.75 eV. A zero can also be false where the real crystal has a lower symmetry."}, "notes": ["The calculation keeps the crystal's symmetry, so it could miss a gap that needs orbitals or charges to order, or atoms to pair."], "values": {"band_gap_eV": 0.0}, "structure": {"cell": {"a": 3.188, "c": 10.854}, "sites": [["Sc", "2g", 0, 0, 0.2371], ["Zr", "1c", "1/3", "2/3", 0], ["Zr", "1d", "1/3", "2/3", 0.5], ["N", "2i", "2/3", "1/3", 0.1308]], "relaxed_in": "r²SCAN", "starting_structure": "a calculated one from the Alexandria database"}, "ground_state": {"method": "r²SCAN", "program": "dft", "energy_above_hull_meV_per_atom": 86, "band_gap_eV": 0.0, "magnetic_order": "none"}, "run_times": {"this_property": ["HSE06 single point with band energies (6 atoms, 243 k-points, bands at 6 k-points): 75 s on 16 vCPUs (AMD EPYC)."]}}